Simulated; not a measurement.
{"material": "amorphous Hf₀.₉Y₀.₁O₁.₆₇N₀.₁₉ on 4H-SiC", "family": "amorphous insulators on GaN and silicon carbide", "design": {"channel": "4H-SiC", "host": "Hf", "guest": "Y", "share": 0.1, "nitrogen": 0.1}, "what": "one cell of amorphous Hf₀.₉Y₀.₁O₁.₆₇N₀.₁₉", "formula": "Hf32Y3N7O58", "method": "Quenched from the melt with the learned potential PET-MAD, which also gave the vibrations, and relaxed with its cell in r²SCAN (our DFT code). The gap with vibrations is from one snapshot, so its difference from the gap at rest is noisy. A gap is at Γ. It passes over one filled level for every 20 anions, and up to as many empty ones that are spread over fewer than ten atoms. The optical permittivity is from r²SCAN in VASP.", "check_against_measurements": {"summary": "Barriers for holes were compared with 18 photoemission values from three groups, mostly of simple oxides on GaN. A change of insulator within one group's values was 0.63 eV off, against 1.03 eV for predicting no change, but among the metal oxides alone it was hardly better than predicting no change. Barriers for electrons failed the same check (1.6 eV off, no better than no change), and oxynitrides, the interface's own dipole and the other properties are unchecked.", "properties": {"barrier for holes": {"bar": "missed, with an error in a change of 0.63 eV, where 0.5 was allowed and predicting no change gives 1.03", "least_change_taken_as_resolved": "0.65 eV"}}, "failed": {"barrier for electrons": "an error in a change of 1.63 eV, against a bar of 0.50 and 1.60 for predicting no change"}}, "known_limit": "Against 12 measured cases on GaN and SiC, ten of this method's conduction edges were within about 0.8 eV, as often high as low. MgO's was about 3 eV too low, and that of an oxide of Al and Ti 1.5 eV too high. So a change in the barrier for electrons between insulators was no better than predicting none.", "caveats": ["By our own rule, a cell is partly crystallised if its cations' strongest Bragg peak is over half a perfect crystal's. Glassy ones have 0.15 to 0.4 of it, and some lie between.", "The hybrid's gaps of these glasses can miss those of real films by about 2 eV either way. Silica's is 9.9 eV against a measured 8.9 (Afanas'ev and Stesmans, 2000), and MgO's barriers on GaN are 2.3 eV for holes and 0.1 for electrons, against a measured 1.2 and 2.8 (Supardan and colleagues, 2019)."], "quench_ps": 14.4, "partly_crystallised": false, "density_g_cm3": 8.937, "optical_permittivity_zz": 4.428, "gap_ev": {"r2scan": 3.82, "hse06": 4.702, "dielectric_dependent_pbe0": 5.252, "dielectric_dependent_pbe0_with_vibrations": 5.226}, "cations": {"Hf": {"anions_around": 6.094, "median_bond_angstrom": 2.102}, "Y": {"anions_around": 7.0, "median_bond_angstrom": 2.323}}, "largest_force_left_ev_angstrom": 0.044, "structure_from_learned_potential": {"lattice_angstrom": [[10.912, 0.0, 0.0], [0.0, 10.912, 0.0], [0.0, 0.0, 10.912]], "sites_fractional": [["O", 0.4591, 0.702, 0.5779], ["Hf", 0.6289, 0.9045, 0.1665], ["N", 0.403, 0.6329, 0.8362], ["O", 0.8298, 0.3598, 0.3099], ["Hf", 0.0452, 0.1135, 0.7153], ["Hf", 0.188, 0.1372, 0.058], ["N", 0.6716, 0.8806, 0.5618], ["Hf", 0.5346, 0.293, 0.5042], ["O", 0.6901, 0.8552, 0.9854], ["O", 0.2132, 0.7737, 0.1301], ["Hf", 0.4426, 0.1507, 0.2211], ["O", 0.3947, 0.9789, 0.5881], ["O", 0.9809, 0.6582, 0.171], ["O", 0.2604, 0.5135, 0.0794], ["O", 0.4836, 0.8913, 0.8399], ["Hf", 0.2374, 0.6612, 0.7645], ["Hf", 0.1459, 0.8565, 0.9719], ["Hf", 0.1808, 0.3134, 0.3033], ["O", 0.2053, 0.037, 0.9025], ["Hf", 0.2661, 0.0883, 0.5089], ["O", 0.8264, 0.9139, 0.1614], ["O", 0.0862, 0.9871, 0.0983], ["Y", 0.8993, 0.679, 0.9435], ["Hf", 0.4138, 0.4018, 0.036], ["N", 0.4069, 0.7207, 0.3497], ["O", 0.9086, 0.6321, 0.7445], ["O", 0.8202, 0.8978, 0.7606], ["O", 0.7034, 0.0917, 0.8348], ["O", 0.7812, 0.5837, 0.3125], ["Y", 0.562, 0.6248, 0.2471], ["O", 0.6097, 0.0848, 0.1373], ["O", 0.0776, 0.1869, 0.2094], ["Hf", 0.6877, 0.4865, 0.9472], ["N", 0.7874, 0.3534, 0.8162], ["N", 0.945, 0.4715, 0.9664], ["N", 0.4868, 0.7951, 0.1157], ["O", 0.2947, 0.3665, 0.8789], ["O", 0.8894, 0.1185, 0.5993], ["O", 0.842, 0.1351, 0.0765], ["Hf", 0.5281, 0.7446, 0.9335], ["Hf", 0.3054, 0.6197, 0.4711], ["Hf", 0.8972, 0.277, 0.9549], ["Hf", 0.5212, 0.5744, 0.6998], ["O", 0.2591, 0.482, 0.3453], ["O", 0.7617, 0.6033, 0.0773], ["O", 0.6943, 0.6034, 0.587], ["Hf", 0.7936, 0.7497, 0.6445], ["O", 0.2303, 0.1472, 0.6936], ["Hf", 0.1584, 0.6076, 0.212], ["Hf", 0.5078, 0.8555, 0.4789], ["O", 0.0893, 0.2459, 0.4502], ["O", 0.3121, 0.1815, 0.3517], ["O", 0.1471, 0.6903, 0.3735], ["O", 0.5635, 0.4614, 0.4107], ["O", 0.3561, 0.2677, 0.5585], ["O", 0.0873, 0.2772, 0.9758], ["O", 0.7269, 0.3061, 0.5156], ["Hf", 0.3584, 0.0028, 0.7835], ["Hf", 0.8989, 0.2511, 0.4618], ["O", 0.5781, 0.2009, 0.3497], ["O", 0.5459, 0.39, 0.6722], ["O", 0.6595, 0.7943, 0.3133], ["Hf", 0.8812, 0.4897, 0.1747], ["O", 0.9673, 0.8646, 0.9398], ["O", 0.5936, 0.1505, 0.6233], ["O", 0.5475, 0.3705, 0.9128], ["O", 0.9208, 0.7648, 0.5138], ["Hf", 0.3466, 0.8593, 0.2323], ["Y", 0.861, 0.77, 0.3083], ["O", 0.5292, 0.544, 0.0638], ["O", 0.996, 0.9173, 0.3427], ["O", 0.1274, 0.4947, 0.7645], ["O", 0.9138, 0.4353, 0.5439], ["O", 0.2367, 0.8411, 0.8083], ["Hf", 0.7427, 0.4823, 0.4606], ["O", 0.2024, 0.7247, 0.5908], ["O", 0.486, 0.9683, 0.3149], ["Hf", 0.8179, 0.9803, 0.9426], ["O", 0.7693, 0.356, 0.0826], ["Hf", 0.9551, 0.0412, 0.2179], ["O", 0.1204, 0.6656, 0.9248], ["O", 0.0541, 0.2957, 0.7072], ["O", 0.4448, 0.1539, 0.8349], ["O", 0.3217, 0.5074, 0.6281], ["O", 0.1086, 0.9934, 0.5841], ["Hf", 0.2508, 0.3441, 0.7018], ["Hf", 0.7096, 0.2275, 0.2099], ["Hf", 0.7313, 0.0292, 0.6544], ["Hf", 0.5971, 0.2423, 0.7894], ["O", 0.9446, 0.11, 0.8641], ["Hf", 0.931, 0.4511, 0.7262], ["O", 0.8332, 0.1316, 0.3312], ["O", 0.529, 0.3052, 0.1516], ["O", 0.2994, 0.2733, 0.1376], ["O", 0.2425, 0.9352, 0.393], ["O", 0.3313, 0.03, 0.1298], ["Hf", 0.1335, 0.4605, 0.9521], ["O", 0.0615, 0.44, 0.2145], ["Hf", 0.0982, 0.841, 0.4795], ["N", 0.6573, 0.6322, 0.8332]]}, "structure_after_r2scan": {"lattice_angstrom": [[10.912, 0.162, 0.304], [0.162, 10.841, 0.199], [0.304, 0.199, 11.016]], "sites_fractional": [["O", 0.4564, 0.6999, 0.5737], ["Hf", 0.6266, 0.9087, 0.1662], ["N", 0.4084, 0.6473, 0.8354], ["O", 0.8101, 0.3607, 0.3055], ["Hf", 0.0292, 0.1272, 0.6867], ["Hf", 0.1965, 0.1377, 0.0609], ["N", 0.6713, 0.8755, 0.5636], ["Hf", 0.53, 0.2879, 0.5034], ["O", 0.6937, 0.867, 0.9871], ["O", 0.2143, 0.7736, 0.1299], ["Hf", 0.4414, 0.1524, 0.2281], ["O", 0.3927, 0.9714, 0.577], ["O", 0.9742, 0.6631, 0.1834], ["O", 0.2585, 0.514, 0.0925], ["O", 0.4944, 0.9038, 0.8314], ["Hf", 0.2438, 0.6611, 0.7589], ["Hf", 0.1503, 0.8575, 0.9712], ["Hf", 0.1754, 0.3099, 0.3083], ["O", 0.2441, 0.0188, 0.9261], ["Hf", 0.2556, 0.0729, 0.5045], ["O", 0.8196, 0.914, 0.1755], ["O", 0.0851, 0.9908, 0.0906], ["Y", 0.914, 0.6773, 0.9433], ["Hf", 0.4191, 0.4086, 0.0423], ["N", 0.4083, 0.7167, 0.3492], ["O", 0.923, 0.6365, 0.7462], ["O", 0.816, 0.8987, 0.7595], ["O", 0.6985, 0.1011, 0.83], ["O", 0.7656, 0.588, 0.3113], ["Y", 0.5622, 0.6247, 0.2397], ["O", 0.6076, 0.0919, 0.1332], ["O", 0.0754, 0.1881, 0.2074], ["Hf", 0.692, 0.4901, 0.9413], ["N", 0.8281, 0.384, 0.8227], ["N", 0.974, 0.4676, 0.0092], ["N", 0.4907, 0.7971, 0.1158], ["O", 0.3188, 0.3821, 0.891], ["O", 0.8727, 0.1209, 0.5879], ["O", 0.8466, 0.1352, 0.068], ["Hf", 0.5322, 0.7515, 0.9306], ["Hf", 0.3093, 0.6085, 0.4696], ["Hf", 0.9168, 0.2873, 0.9569], ["Hf", 0.5175, 0.5739, 0.6962], ["O", 0.2586, 0.4722, 0.3528], ["O", 0.7641, 0.6028, 0.0664], ["O", 0.6925, 0.6015, 0.5883], ["Hf", 0.7824, 0.7411, 0.6619], ["O", 0.2175, 0.1245, 0.6913], ["Hf", 0.1482, 0.6059, 0.2213], ["Hf", 0.5156, 0.8482, 0.4692], ["O", 0.0795, 0.2245, 0.4524], ["O", 0.3112, 0.1825, 0.3616], ["O", 0.1545, 0.6899, 0.3741], ["O", 0.5516, 0.4652, 0.4225], ["O", 0.3528, 0.2688, 0.5652], ["O", 0.1109, 0.2716, 0.9513], ["O", 0.7191, 0.3024, 0.5155], ["Hf", 0.3525, 0.9933, 0.7711], ["Hf", 0.889, 0.2497, 0.4454], ["O", 0.5745, 0.1967, 0.3525], ["O", 0.5459, 0.3845, 0.6778], ["O", 0.6473, 0.7959, 0.3195], ["Hf", 0.8803, 0.4918, 0.1781], ["O", 0.9703, 0.8672, 0.9409], ["O", 0.5812, 0.1441, 0.6265], ["O", 0.5645, 0.3583, 0.923], ["O", 0.9165, 0.7538, 0.5203], ["Hf", 0.3399, 0.8561, 0.2334], ["Y", 0.8492, 0.7722, 0.3266], ["O", 0.5309, 0.5518, 0.0536], ["O", 0.9935, 0.9119, 0.3413], ["O", 0.1369, 0.4915, 0.7713], ["O", 0.907, 0.4322, 0.5293], ["O", 0.2326, 0.8459, 0.7938], ["Hf", 0.7317, 0.4819, 0.4608], ["O", 0.1976, 0.7145, 0.5875], ["O", 0.4811, 0.9671, 0.3105], ["Hf", 0.8199, 0.9885, 0.931], ["O", 0.772, 0.36, 0.078], ["Hf", 0.9515, 0.0352, 0.2132], ["O", 0.1297, 0.6659, 0.9239], ["O", 0.0728, 0.3047, 0.6872], ["O", 0.4034, 0.1766, 0.8074], ["O", 0.3344, 0.5079, 0.6415], ["O", 0.093, 0.9841, 0.5811], ["Hf", 0.268, 0.3211, 0.7211], ["Hf", 0.7074, 0.2293, 0.2028], ["Hf", 0.7218, 0.0246, 0.6515], ["Hf", 0.5708, 0.2351, 0.7908], ["O", 0.9504, 0.1172, 0.849], ["Hf", 0.9549, 0.4591, 0.701], ["O", 0.8283, 0.1325, 0.323], ["O", 0.5281, 0.3156, 0.1635], ["O", 0.2998, 0.2741, 0.1419], ["O", 0.2355, 0.9311, 0.392], ["O", 0.3322, 0.0348, 0.1448], ["Hf", 0.1508, 0.4665, 0.9555], ["O", 0.048, 0.443, 0.2562], ["Hf", 0.0867, 0.8322, 0.4828], ["N", 0.6642, 0.6429, 0.8239]]}, "run_times": ["r²SCAN and HSE06 on the channel's crystal in our DFT code (8 atoms): 8 s on 16 vCPUs (Intel Xeon).", "melt, quench and vibrations of the glass with PET-MAD, 6 runs (100 atoms): 1,628 to 2,664 s each on 4 vCPUs (AMD EPYC).", "r²SCAN relaxation of the glass in our DFT code, 6 runs (100 atoms): 300 to 1,150 s each on 16 vCPUs (Intel Xeon).", "levels of the glass in our DFT code, once with HSE06 and twice with dielectric-dependent PBE0, 6 runs (100 atoms): 595 to 1,118 s each on 16 vCPUs (Intel Xeon).", "melt and quench of the insulator on the channel with PET-MAD, 10 runs (271 atoms): 1,139 to 1,731 s each on 16 vCPUs (AMD EPYC).", "r²SCAN relaxation of the stack in our DFT code, 10 runs (367 atoms): 329 to 711 s each on 16 vCPUs (Intel Xeon)."]}